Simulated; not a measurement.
{"formula": "CaAg3Ga2", "space_group": "Cmmm", "property": "Bader charges", "method": {"name": "r²SCAN, with Bader's analysis of the density", "program": "our DFT code", "known_error": "In our tests on over 100 crystals, our DFT code's and VASP's mean charges of an element differed by 0.01 e in the median, and by about 0.3 e at most, in perchlorates, where our DFT code's match a calculation with all the electrons."}, "notes": ["A Bader charge is not an oxidation state: in a salt it's usually smaller, and in an alloy it also counts how the atoms share the space.", "Our own script averages the atoms' charges, and gives any maximum of the density on a bond between two like atoms of a non-metal or metalloid to those atoms.", "Electrons between the atoms, as in an electride, count as an atom's unless the density has a maximum there."], "values": {"mean_charges_e": {"Ca": 1.43, "Ag": -0.44, "Ga": -0.06}, "mean_basin_volumes_Å3": {"Ca": 14.7, "Ag": 21.3, "Ga": 19.2}}, "structure": {"cell": {"a": 5.321, "b": 9.716, "c": 4.521}, "sites": [["Ca", "2a", 0, 0, 0], ["Ag", "2c", 0.5, 0, 0.5], ["Ag", "4i", 0, 0.3223, 0], ["Ga", "4f", 0.25, 0.25, 0.5]], "relaxed_in": "r²SCAN", "starting_structure": "a calculated one, made by putting other elements into a structure from the Materials Project or the Crystallography Open Database and relaxing it with the learned potential PET-OMat"}, "ground_state": {"method": "r²SCAN", "program": "our DFT code", "energy_above_hull_meV_per_atom": 47, "magnetic_order": "none"}, "run_times": {"this_property": ["Our DFT code, r²SCAN single point with Bader charges (6 atoms, 768 k-points): 22 s on 4 vCPUs (AMD EPYC)."]}}